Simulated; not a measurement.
{"formula": "C17H12BrF5N2", "space_group": "P1", "property": "spin–orbit splittings at the band edges", "method": {"name": "r²SCAN with spin–orbit coupling", "program": "dft", "known_error": "In our tests on 11 semiconductors with no atom heavier than tellurium, r²SCAN's split-off energies were typically 5% under the measured ones (in Carrier and Wei, arXiv:cond-mat/0403409), while its gaps are usually too narrow, and its spin splittings have had only one test against measurement (Sakano et al., arXiv:1205.3005)."}, "notes": ["The bands, and so the gap, were made self-consistent with spin–orbit coupling, with no atom moved.", "Coordinates of k are in the reciprocal axes of the conventional cell.", "The remaining notes are on the crystal's structure and ground state.", "In a crystal of molecules, the gap in r²SCAN+rVV10 was typically 35 to 45% narrower than by G₀W₀ in our tests."], "structure": {"cell": {"a": 6.122, "b": 7.125, "c": 8.801, "alpha": 87.07, "beta": 88.05, "gamma": 86.7}, "sites": [["C", "1a", 0, 0, 0], ["C", "1a", 0.0129, 0.4997, 0.8679], ["C", "1a", 0.0558, 0.9691, 0.8493], ["C", "1a", 0.4436, 0.8044, 0.4485], ["C", "1a", 0.4574, 0.9714, 0.3684], ["C", "1a", 0.5894, 0.5803, 0.7723], ["C", "1a", 0.6349, 0.5914, 0.925], ["C", "1a", 0.6463, 0.1205, 0.9306], ["C", "1a", 0.7008, 0.5197, 0.501], ["C", "1a", 0.6979, 0.0913, 0.7789], ["C", "1a", 0.7545, 0.533, 0.6658], ["C", "1a", 0.7474, 0.1277, 0.2058], ["C", "1a", 0.7728, 0.8077, 0.3388], ["C", "1a", 0.7965, 0.0788, 0.0441], ["C", "1a", 0.8473, 0.55, 0.9727], ["C", "1a", 0.9043, 0.0161, 0.7385], ["C", "1a", 0.9677, 0.493, 0.7143], ["H", "1a", 0.0952, 0.4522, 0.6312], ["H", "1a", 0.1762, 0.4638, 0.908], ["H", "1a", 0.3101, 0.7465, 0.5142], ["H", "1a", 0.3434, 0.0922, 0.3529], ["H", "1a", 0.4227, 0.606, 0.736], ["H", "1a", 0.5042, 0.6256, 1.0073], ["H", "1a", 0.5602, 0.4348, 0.4877], ["H", "1a", 0.6204, 0.2416, 0.2101], ["H", "1a", 0.8417, 0.4615, 0.4361], ["H", "1a", 0.8869, 0.5518, 0.0918], ["H", "1a", 0.8951, 0.1738, 0.2558], ["H", "1a", 0.9385, 0.7633, 0.3046], ["N", "1a", 0.641, 0.7053, 0.4288], ["N", "1a", 0.6635, 0.9704, 0.3009], ["Br", "1a", 0.2193, 0.4359, 0.2858], ["F", "1a", 0.1476, 0.9502, 0.1052], ["F", "1a", 0.2526, 0.894, 0.8104], ["F", "1a", 0.4477, 0.1951, 0.9662], ["F", "1a", 0.5538, 0.1387, 0.6717], ["F", "1a", 0.9577, 0.9907, 0.5925]], "relaxed_in": "r²SCAN+rVV10", "starting_structure": "a measured one from the Crystallography Open Database"}, "values": {"r²SCAN_gap_without_the_coupling_eV": 3.69, "r²SCAN_gap_with_the_coupling_eV": 3.58, "valence_top_at": "near k = (0.42, −0.42, 0)", "conduction_bottom_at": "near k = (0, 0.21, 0.17)", "valence_split_off_energy_eV": 0.4, "valence_spin_splitting_meV": 18, "valence_spin_splitting_coefficient_α_eV_Å": 0.09, "conduction_spin_splitting_meV": 1}, "ground_state": {"method": "r²SCAN+rVV10", "program": "dft", "energy_above_hull_meV_per_atom": 337, "magnetic_order": "none"}, "notes_on_the_results": {"notes": ["Without the coupling, the valence edge at the zone-boundary point k = (0.5, 0.5, 0) has three levels within 192 meV. With it, the second pair of levels there lies 110 meV lower than the first, and the third 481 meV lower. That fits one threefold level which the crystal field has split, with a split-off energy of 404 meV, though the levels' orbitals weren't examined.", "Without the coupling, the conduction edge isn't a threefold level that lies clear of the other bands, so it gets no split-off energy.", "Spins at the valence edge: the band's two branches lie 18 meV apart. The edge lies 0.116 Å⁻¹ from the zone-boundary point k = (0.5, 0.5, 0), where time reversal makes them meet, and 4.8 meV higher than the band there. Near that point they part by 2αk, with a linear coefficient α of 0.09 eV Å roughly along [3 −3 −1], under 0.05 along [1 1 −1], and next to nothing at right angles to both. The spins mix Rashba's pattern with Dresselhaus's. Their component along any one axis makes up at most 84% of their squared length, with each direction of k weighted by its splitting squared. But the spin–orbit field that splits the branches keeps less to one axis than the spins do, since they follow it more fully along some axes than along others. The field's share, which is the largest α² over the sum of α² along α's three principal axes, is 76%, and counts as the overall share. Rashba's pattern makes up 67% of the spins' squared length, with the same weights.", "Spins at the conduction edge: the band's two branches lie within 1 meV of each other. The edge is a valley away from the k-points at which time reversal makes them meet, so it has no linear coefficient.", "The remaining notes are on the crystal's structure and ground state.", "Its volume ends 7% smaller than in the measured structure from which it began. The calculation leaves out thermal and zero-point expansion."]}, "run_times": {"this_property": ["r²SCAN single point, 2 runs (37 atoms): 12 s (24 k-points) and 30 s (108 k-points) on 16 vCPUs (Intel Xeon).", "r²SCAN single point with band energies, 3 runs (37 atoms, 24 k-points): from 17 s (bands at 30 k-points) to 27 s (bands at 60 k-points) on 16 vCPUs, summing to 62 s.", "r²SCAN+SOC single point with band energies (37 atoms, 24 k-points, with a search for the band edges over many further k-points): 1.7 min on 16 vCPUs (Intel Xeon).", "Together these used 55 vCPU-minutes."]}}